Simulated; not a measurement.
{"formula": "CaZnOSe", "space_group": "Cmc2_1", "property": "spin–orbit splittings at the band edges", "method": {"name": "r²SCAN with spin–orbit coupling", "program": "dft", "known_error": "In our tests on 11 semiconductors with no atom heavier than tellurium, r²SCAN's split-off energies were typically 5% under the measured ones (in Carrier and Wei, arXiv:cond-mat/0403409), while its gaps are usually too narrow, and its spin splittings have had only one test against measurement (Sakano et al., arXiv:1205.3005)."}, "notes": ["The bands, and so the gap, were made self-consistent with spin–orbit coupling, with no atom moved.", "The remaining notes are on the crystal's structure and ground state.", "The gap in r²SCAN is typically 20 to 30% too narrow, by our tests."], "caution": "Some of these results are doubtful; see the notes after them.", "structure": {"cell": {"a": 3.873, "b": 13.333, "c": 5.888}, "sites": [["Ca", "4a", 0, 0.1541, 0], ["Zn", "4a", 0, 0.442, 0.1115], ["O", "4a", 0, 0.4338, 0.4462], ["Se", "4a", 0, 0.1639, 0.4966]], "relaxed_in": "r²SCAN", "starting_structure": "a calculated one from the Open Quantum Materials Database"}, "values": {"r²SCAN_gap_without_the_coupling_eV": 2.67, "r²SCAN_gap_with_the_coupling_eV": 2.64, "valence_top_at": "Γ", "conduction_bottom_at": "Γ", "valence_spin_splitting_meV": 0, "valence_spin_splitting_coefficient_α_eV_Å": 0.11, "conduction_spin_splitting_meV": 0, "conduction_spin_splitting_coefficient_α_eV_Å": 0.06}, "ground_state": {"method": "r²SCAN", "program": "dft", "energy_above_hull_meV_per_atom": 36, "magnetic_order": "none"}, "notes_on_the_results": {"notes": ["Without the coupling, the valence edge at Γ has three levels within 437 meV. With it, the second pair of levels there lies 377 meV lower than the first, and the third 556 meV lower. The closest fit to one threefold level has a split-off energy of 235 meV. That doesn't count as a value, since levels so far apart may be unrelated, and fit by chance.", "Without the coupling, the conduction edge isn't a threefold level that lies clear of the other bands, so it gets no split-off energy.", "Spins at the valence edge: the band's two branches lie within 1 meV of each other. Near Γ they part by 2αk, with a linear coefficient α of 0.11 eV Å along [1 0 0] and next to nothing across it. The spins keep mostly to one axis, along [0 1 0]. Their component along it makes up 97% of their squared length, with each direction of k weighted by its splitting squared. Rashba's pattern makes up 67% of the spins' squared length, with the same weights.", "Spins at the conduction edge: the band's two branches lie within 1 meV of each other. Near Γ they part by 2αk, with a linear coefficient α of 0.06 eV Å along [1 0 0], under 0.05 along [0 1 0], and next to nothing at right angles to both. The spins circle round the point at right angles to k, in Rashba's pattern. Their component along any one axis makes up at most 64% of their squared length, with each direction of k weighted by its splitting squared. Rashba's pattern makes up 98% of the spins' squared length, with the same weights."]}, "run_times": {"this_property": ["r²SCAN+SOC single point with band energies (8 atoms, 60 k-points, with a search for the band edges over many further k-points): 21 s on 16 vCPUs (AMD EPYC)."]}}